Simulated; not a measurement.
{"formula": "SrPdZn11", "space_group": "C2/m", "property": "optical response and colour of a metal", "method": {"name": "r²SCAN", "program": "dft", "known_error": "In our tests on 21 metals, its reflectance near 633 nm missed the measured one by 4 percentage points in the median, but by 19 to 28 in copper, TiN and AuAl₂, and in an earlier test by 38 in VN."}, "notes": ["The spectrum is that of independent particles, without local fields or spin–orbit coupling. The free electrons' damping isn't calculated, but taken as 0.1 eV. The transitions between bands are smeared by 0.1 eV, and their lifetimes, which would smooth peaks and dips, are left out.", "A reflectance is a flat surface's at normal incidence, and the colour is that of its mirror reflection in daylight. They and ε are means over polarisations. The film is free-standing and has that mean ε, and the sunlight is AM1.5G. The sphere is far smaller than the wavelength, and a value for a range is a mean over photon energy.", "The lowest plasmon is taken as the first energy at which ε₁ rises through zero with an ε₂ under 2, or under 5 if that zero is sharp. The strongest peak of energy loss can lie far higher. Over 8 eV ε₁ often grazes zero, so the plasmon can be many eV wide, and another zero could have counted. Its energy hasn't been tested against measurement."], "values": {"unscreened_plasma_energy_of_free_electrons_eV": 5.68, "least_unscreened_plasma_energy_over_polarisations_eV": 4.84, "polarisation_of_plasmon_and_onset": "in the direction in which the crystal conducts best", "lowest_plasmon_eV": 11.83, "interband_onset_eV": null, "reflectance_percent": {"450 nm": 68, "550 nm": 68, "633 nm": 72, "650 nm": 73}, "permittivity_at_633_nm": {"ε1": -15, "ε2": 19}, "interband_ε2": {"0.5 eV": 132, "0.75 eV": 77, "1 eV": 42, "1.25 eV": 32, "1.5 eV": 26, "2 eV": 19, "3 eV": 11, "5 eV": 4.4}, "plasmonic_quality_−ε1/ε2_at_633_nm": 0.79, "colour_CIELAB": {"L*": 87, "a*": 1, "b*": 1, "C*": 1}, "sunlight_absorbed_by_an_opaque_piece_percent": 25, "daylight_through_a_10_nm_film_percent": 21, "width_of_hyperbolic_range_eV": 0.0, "absorption_of_a_small_sphere_in_water_um2_per_um3": {"400 to 700 nm": 13, "700 to 1350 nm": 2.8}, "mean_interband_ε2_from_800_to_2500_nm": 55}, "structure": {"cell": {"a": 5.1, "b": 12.842, "c": 6.816, "beta": 111.48}, "sites": [["Sr", "2a", 0, 0, 0], ["Pd", "2c", 0, 0, 0.5], ["Zn", "2d", 0, 0.5, 0.5], ["Zn", "4e", 0.25, 0.25, 0], ["Zn", "8j", 0.1139, 0.3834, 0.2304], ["Zn", "8j", 0.1689, 0.177, 0.3585]], "relaxed_in": "r²SCAN", "starting_structure": "a calculated one from the Alexandria database"}, "ground_state": {"method": "r²SCAN", "program": "dft", "energy_above_hull_meV_per_atom": 68, "magnetic_order": "none"}, "notes_on_the_results": {"notes": ["The free electrons' plasma energy is 5.68 eV (6.7 along a, 5.3 perpendicular to the ab plane and 4.8 along b). The plasmon is given for light polarised in the direction in which the crystal conducts best. With the transitions between bands, the lowest plasmon lies at 11.83 eV, where that polarisation's ε₁ rises through zero and ε₂, with the free electrons' part, is 0.90.", "For light polarised in the direction in which the crystal conducts best, the ε₂ of the transitions between bands is already over 1 at 0.3 eV, the lowest energy that is looked at, so no onset is given. A clear window, in which it stays under 1 just above the plasmon, is looked for only where the plasmon lies under 5 eV.", "At 633 nm, by axis, ε is −19 + 14i at 10° from a, −14 + 22i nearly perpendicular to the ab plane and −13 + 22i along b. Depending on the polarisation, the reflectance runs from 68 to 78%, a contrast of 10 points.", "The absorption of a small sphere of it in water has no strong, clear peak between 0.5 and 5 eV, but rises to 113 μm² per μm³ by 5 eV. The sphere's plasmon needs ε₁ near −3.5 and a small ε₂."]}, "run_times": {"this_property": ["r²SCAN single point with independent-particle optics (13 atoms, 375 k-points, 155 bands, k·p interpolation between the k-points): 91 s on 16 vCPUs (AMD EPYC)."]}}